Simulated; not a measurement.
{"formula": "ZnGeO3", "space_group": "Pnma", "property": "electronic permittivity and Born charges", "method": {"name": "HSE06 perturbation theory, with the ions held, on the structure from r²SCAN", "program": "dft", "known_error": "In our tests of HSE06 on 19 crystals without moments, the electronic permittivity was typically 2% from the measured one, and at worst 35% too low."}, "notes": ["The indices and the reflectance, at normal incidence, hold well below the gap and above the vibrations, and the polarisability is by Clausius and Mossotti's relation. A single permittivity is a mean over directions, and the single index and the reflectance follow from the mean electronic permittivity. The principal indices are listed lowest first, and the birefringence is their spread.", "Tensors have x along a and y in the plane of a and b, and a Born tensor is that of the atom at its site's listed position, with a row for each direction of the field. An element's sites are numbered in the structure's order.", "The structure's stability wasn't tested in HSE06.", "The remaining notes are on the crystal's structure and ground state.", "The gap in r²SCAN is typically 20 to 30% too narrow, by our tests."], "structure": {"cell": {"a": 5.073, "b": 7.314, "c": 4.992}, "sites": [["Zn", "4c", 0.0392, 0.25, 0.4952], ["Ge", "4a", 0, 0, 0], ["O", "4c", 0.4418, 0.25, 0.6141], ["O", "8d", 0.191, 0.5608, 0.6849]], "relaxed_in": "r²SCAN", "starting_structure": "a calculated one from the Materials Cloud three-dimensional crystals database, as copied in the data set Massive Atomic Diversity"}, "values": {"electronic_permittivity": 4.13, "refractive_index": 2.03, "principal_refractive_indices": [2.028, 2.032, 2.037], "birefringence": 0.009, "reflectance_below_the_gap": 0.116, "electronic_polarisability_Å3_per_formula_unit": 5.65, "electronic_permittivity_tensor": [[4.15, 0, 0], [0, 4.13, 0], [0, 0, 4.11]], "born_charges_e": [{"site": "Zn", "mean": 2.41, "tensor": [[2.43, 0, 0.14], [0, 2.4, 0], [0.11, 0, 2.39]]}, {"site": "Ge", "mean": 4.32, "tensor": [[4.3, -0.13, -0.18], [-0.2, 4.34, -0.18], [0.21, 0.25, 4.32]]}, {"site": "O1", "mean": -2.24, "tensor": [[-1.83, 0, -0.16], [0, -2.91, 0], [-0.05, 0, -1.98]]}, {"site": "O2", "mean": -2.24, "tensor": [[-2.44, 0.07, 0.5], [0.11, -1.92, 0.04], [0.47, 0.02, -2.37]]}]}, "ground_state": {"method": "r²SCAN", "program": "dft", "energy_above_hull_meV_per_atom": 100, "magnetic_order": "none"}, "notes_on_the_results": {"notes": ["The field's k-mesh was a little too coarse. So the response is corrected by two thirds of the change that r²SCAN shows from that mesh to a converged one, since HSE06's electronic permittivity changed by about that share in our tests. Uncorrected, its mean is 4.10.", "The remaining notes are on the crystal's structure and ground state.", "Another structure of this formula, one from the Materials Project in space group R-3, lies 84 meV per atom below the crystal."]}, "run_times": {"this_property": ["HSE06 single point (20 atoms, 24 k-points): 21 s on 16 vCPUs (AMD EPYC).", "HSE06 DFPT permittivity and Born charges with their ground state (20 atoms, 24 k-points): 9.0 min on 16 vCPUs (AMD EPYC).", "r²SCAN DFPT permittivity and Born charges with their ground state, 2 runs (20 atoms): 25 s (24 k-points) and 2.4 min (90 k-points, 480-point k-mesh for the field's response in a reduced basis) on 16 vCPUs (AMD EPYC).", "Together these used 3.2 vCPU-hours."]}}